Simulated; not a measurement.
{"formula": "AuInP2", "space_group": "C2/m", "property": "Bader charges", "method": {"name": "r²SCAN, with Bader's analysis of the density", "program": "our DFT code", "known_error": "In our tests on over 100 crystals, our DFT code's and VASP's mean charges of an element differed by 0.01 e in the median, and by about 0.3 e at most, in perchlorates, where our DFT code's match a calculation with all the electrons."}, "notes": ["A Bader charge is not an oxidation state: in a salt it's usually smaller, and in an alloy it also counts how the atoms share the space.", "Our own script averages the atoms' charges, and gives any maximum of the density on a bond between two like atoms of a non-metal or metalloid to those atoms.", "Electrons between the atoms, as in an electride, count as an atom's unless the density has a maximum there.", "The values leave out spin–orbit coupling."], "structure": {"cell": {"a": 11.073, "b": 3.288, "c": 4.842, "beta": 111}, "sites": [["Au", "2a", 0, 0, 0], ["In", "2d", 0, 0.5, 0.5], ["P", "4i", 0.2332, 0, 0.1359]], "relaxed_in": "r²SCAN", "starting_structure": "a calculated one from the Alexandria database"}, "values": {"mean_charges_e": {"Au": -0.47, "In": 0.74, "P": -0.14}, "mean_basin_volumes_Å3": {"Au": 22.8, "In": 20.0, "P": 19.7}}, "ground_state": {"method": "r²SCAN", "program": "our DFT code", "energy_above_hull_meV_per_atom": 84, "magnetic_order": "none"}, "run_times": {"this_property": ["Our DFT code, r²SCAN single point with Bader charges (4 atoms, 2,880 k-points): 13 s on 16 vCPUs (AMD EPYC)."]}}